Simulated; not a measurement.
{"formula": "SrCaCo(PO4)2", "space_group": "P-1", "property": "phonon spectrum", "method": {"name": "harmonic phonons by finite displacements in r²SCAN+U", "program": "The DFT code for the forces and phonopy 4.13 for the interpolation, with our own scripts for the force constants and sums", "known_error": "In our tests of r²SCAN on magnetic insulators, mostly with a U, the highest optical frequency at Γ, without any longitudinal shift, was typically 1% from the measured one and at worst 35% (17 crystals), and the entropy, which lacks the spins' part, up to 22% too low (4)."}, "notes": ["The force constants are from frozen waves at 8 distinct wavevectors, on a superlattice that is at least 11 Å across.", "The LO–TO splitting is from Born charges and ε∞ found by perturbation theory with PBEsol+U, on the crystal as relaxed in PBEsol+U, with a U of 3.32 eV on Co, so the longitudinal modes and the highest frequency are less sure than the rest.", "The optical frequencies at Γ are without the shift of the longitudinal modes.", "The sums over the modes are given whether or not the crystal survives to each temperature, and leave out anharmonicity, thermal expansion and the spins' part.", "An instability between the calculated wavevectors could be missed, as could a weak one to a uniform strain.", "The Debye temperature is that of a Debye spectrum with the same mean frequency, and can lie far from the usual one, which rests on the sound waves.", "The dispersion's lines are in the reciprocal axes of the conventional cell, and run from Γ up to the wave that doubles the primitive cell. A point with * is interpolated, which is least sure for the lowest branches, and can make a real mode imaginary. At ζ = 0 the longitudinal modes have their shift for that direction.", "Wavevectors q are in the reciprocal axes of the conventional cell.", "The remaining notes are on the crystal's structure and ground state.", "In our tests on oxides, the gap in r²SCAN with a U missed measured ones by 0.5 eV on average, and was about as often too wide as too narrow.", "r²SCAN+U can choose the wrong magnetic order, or give one to a crystal that really has none."], "structure": {"cell": {"a": 5.607, "b": 6.901, "c": 9.411, "alpha": 109.17, "beta": 101.04, "gamma": 99.08}, "sites": [["Sr", "2i", 0.24, 0.1914, 0.4391], ["Ca", "2i", 0.5066, 0.416, 0.1604], ["Co", "2i", 0.1361, 0.8477, 0.0629], ["P", "2i", 0.1088, 0.5816, 0.2785], ["P", "2i", 0.3354, 0.0374, 0.7993], ["O", "2i", 0.0681, 0.4126, 0.1134], ["O", "2i", 0.1184, 0.454, 0.6579], ["O", "2i", 0.122, 0.9683, 0.87], ["O", "2i", 0.1565, 0.8001, 0.2661], ["O", "2i", 0.2344, 0.9959, 0.6279], ["O", "2i", 0.3459, 0.554, 0.3778], ["O", "2i", 0.4592, 0.0884, 0.1807], ["O", "2i", 0.4687, 0.2719, 0.8986]], "relaxed_in": "r²SCAN+U (U = 2.3 eV on Co)", "starting_structure": "a calculated one from the Materials Project"}, "values": {"has_imaginary_modes": false, "highest_frequency_cm-1": 1149, "optical_frequencies_at_gamma_cm-1": [65, 90, 96, 102, 108, 115, 119, 122, 130, 132, 137, 138, 156, 159, 167, 179, 183, 184, 189, 191, 205, 209, 218, 221, 224, 228, 237, 239, 251, 266, 271, 285, 290, 298, 302, 304, 310, 327, 336, 421, 425, 426, 433, 446, 448, 474, 481, 543, 547, 556, 558, 562, 567, 568, 576, 596, 602, 615, 624, 915, 922, 938, 946, 960, 963, 971, 992, 1002, 1006, 1043, 1047, 1076, 1083, 1091, 1140], "highest_longitudinal_frequency_at_gamma_cm-1": 1149, "frequencies_at_zone_boundary_cm-1": {"q = (1/2, 0, 0)": [41, 71, 81, 83, 95, 104, 106, 117, 120, 124, 133, 135, 144, 146, 154, 157, 160, 161, 164, 169, 176, 196, 208, 209, 217, 219, 222, 226, 233, 240, 251, 254, 272, 276, 284, 289, 308, 310, 316, 325, 330, 338, 418, 425, 433, 436, 457, 461, 463, 471, 544, 551, 558, 564, 570, 572, 574, 578, 596, 606, 609, 617, 913, 918, 952, 959, 963, 966, 977, 987, 998, 1021, 1050, 1054, 1103, 1103, 1118, 1126], "q = (0, 1/2, 1/2)": [50, 56, 66, 85, 92, 92, 104, 109, 112, 122, 125, 132, 139, 144, 155, 156, 169, 174, 177, 187, 195, 196, 200, 208, 209, 214, 216, 228, 231, 240, 244, 254, 272, 276, 279, 292, 296, 298, 306, 309, 328, 339, 423, 424, 429, 431, 455, 459, 460, 473, 543, 545, 549, 558, 570, 571, 578, 580, 600, 603, 616, 628, 921, 924, 940, 946, 959, 964, 982, 989, 1014, 1031, 1040, 1061, 1078, 1092, 1122, 1138], "q = (1/2, 1/2, 1/2)": [54, 73, 86, 92, 97, 100, 111, 117, 118, 123, 139, 148, 148, 153, 154, 161, 161, 163, 166, 180, 188, 195, 198, 207, 208, 220, 229, 229, 237, 242, 252, 254, 256, 268, 282, 284, 305, 310, 321, 324, 333, 337, 426, 431, 436, 436, 451, 459, 465, 470, 545, 547, 558, 559, 562, 563, 569, 590, 600, 601, 613, 614, 914, 919, 948, 958, 963, 963, 969, 990, 1001, 1010, 1054, 1080, 1098, 1101, 1108, 1131], "q = (1/2, 1/2, 0)": [55, 74, 89, 90, 95, 103, 108, 117, 125, 128, 136, 143, 145, 149, 152, 161, 166, 173, 176, 180, 182, 193, 197, 205, 208, 217, 227, 229, 239, 242, 246, 254, 257, 271, 277, 287, 306, 310, 323, 328, 332, 333, 423, 428, 437, 438, 452, 462, 462, 471, 545, 548, 552, 560, 562, 565, 570, 590, 601, 602, 610, 617, 914, 920, 950, 960, 962, 964, 969, 992, 996, 1015, 1043, 1084, 1098, 1104, 1108, 1130], "q = (0, 0, 1/2)": [58, 60, 62, 66, 78, 96, 104, 107, 113, 120, 122, 130, 132, 135, 146, 161, 163, 164, 165, 179, 182, 191, 192, 204, 212, 215, 222, 224, 229, 237, 244, 260, 266, 275, 286, 290, 298, 302, 310, 315, 328, 362, 418, 426, 428, 434, 448, 449, 470, 481, 544, 547, 557, 558, 567, 570, 575, 576, 600, 600, 622, 628, 916, 922, 939, 945, 960, 964, 974, 1001, 1008, 1023, 1038, 1051, 1079, 1080, 1145, 1146], "q = (1/2, 0, 1/2)": [59, 73, 83, 86, 86, 103, 105, 110, 121, 123, 129, 130, 145, 146, 154, 156, 157, 163, 165, 180, 182, 191, 195, 207, 216, 220, 223, 230, 235, 236, 252, 256, 273, 277, 284, 289, 307, 308, 318, 330, 331, 339, 416, 425, 433, 436, 454, 459, 465, 472, 544, 552, 556, 565, 568, 571, 577, 578, 596, 600, 616, 617, 913, 918, 951, 959, 960, 966, 985, 987, 989, 1021, 1048, 1058, 1090, 1103, 1124, 1133], "q = (0, 1/2, 0)": [60, 75, 78, 84, 94, 98, 109, 112, 114, 120, 126, 128, 137, 143, 147, 160, 161, 169, 177, 180, 191, 195, 199, 203, 211, 211, 216, 221, 232, 237, 239, 260, 272, 279, 281, 291, 298, 302, 308, 312, 334, 343, 421, 425, 428, 432, 451, 461, 462, 471, 540, 547, 549, 559, 569, 572, 577, 581, 597, 606, 619, 626, 918, 925, 942, 945, 958, 964, 980, 992, 1000, 1028, 1056, 1068, 1096, 1097, 1105, 1127]}, "dispersion_cm-1": {"(ζ, 0, 0)": {"ζ = 0": [0, 0, 0, 65, 90, 97, 104, 108, 119, 122, 128, 132, 133, 137, 138, 157, 159, 167, 182, 184, 188, 189, 196, 205, 209, 218, 221, 224, 236, 237, 244, 251, 266, 273, 290, 293, 298, 302, 310, 327, 332, 354, 421, 426, 426, 434, 446, 449, 474, 481, 547, 550, 556, 558, 563, 567, 576, 578, 596, 610, 616, 624, 916, 922, 938, 960, 963, 963, 984, 1002, 1003, 1006, 1043, 1051, 1083, 1090, 1128, 1140], "ζ = 1/4*": [37, 45, 78, 82, 93, 96, 103, 112, 117, 123, 130, 136, 140, 140, 146, 155, 163, 168, 174, 175, 183, 190, 196, 208, 213, 214, 221, 225, 232, 234, 244, 257, 268, 277, 283, 296, 301, 309, 317, 326, 333, 345, 420, 425, 430, 432, 452, 455, 471, 474, 543, 552, 556, 562, 566, 568, 575, 580, 596, 608, 612, 621, 914, 920, 945, 959, 964, 965, 979, 995, 1001, 1017, 1047, 1051, 1092, 1097, 1126, 1130], "ζ = 1/2": [41, 71, 81, 83, 95, 104, 106, 117, 120, 124, 133, 135, 144, 146, 154, 157, 160, 161, 164, 169, 176, 196, 208, 209, 217, 219, 222, 226, 233, 240, 251, 254, 272, 276, 284, 289, 308, 310, 316, 325, 330, 338, 418, 425, 433, 436, 457, 461, 463, 471, 544, 551, 558, 564, 570, 572, 574, 578, 596, 606, 609, 617, 913, 918, 952, 959, 963, 966, 977, 987, 998, 1021, 1050, 1054, 1103, 1103, 1118, 1126]}, "(0, ζ, 0)": {"ζ = 0": [0, 0, 0, 65, 90, 96, 103, 108, 119, 119, 122, 131, 132, 137, 138, 156, 159, 167, 179, 184, 184, 189, 198, 205, 209, 221, 221, 227, 231, 237, 248, 251, 266, 284, 290, 294, 302, 304, 310, 312, 327, 349, 421, 426, 426, 433, 446, 452, 474, 481, 543, 547, 558, 559, 567, 567, 573, 576, 596, 608, 621, 624, 917, 922, 938, 946, 960, 963, 989, 1002, 1003, 1006, 1043, 1068, 1083, 1091, 1114, 1140], "ζ = 1/4*": [38, 47, 68, 79, 95, 99, 102, 104, 113, 123, 128, 131, 134, 135, 143, 157, 161, 172, 176, 181, 187, 192, 198, 200, 208, 218, 218, 224, 235, 238, 244, 255, 266, 280, 289, 296, 299, 301, 309, 313, 330, 348, 421, 424, 430, 431, 448, 454, 470, 476, 541, 547, 553, 561, 567, 568, 576, 578, 596, 607, 619, 626, 918, 924, 940, 945, 959, 963, 981, 997, 1002, 1021, 1050, 1068, 1086, 1094, 1112, 1134], "ζ = 1/2": [60, 75, 78, 84, 94, 98, 109, 112, 114, 120, 126, 128, 137, 143, 147, 160, 161, 169, 177, 180, 191, 195, 199, 203, 211, 211, 216, 221, 232, 237, 239, 260, 272, 279, 281, 291, 298, 302, 308, 312, 334, 343, 421, 425, 428, 432, 451, 461, 462, 471, 540, 547, 549, 559, 569, 572, 577, 581, 597, 606, 619, 626, 918, 925, 942, 945, 958, 964, 980, 992, 1000, 1028, 1056, 1068, 1096, 1097, 1105, 1127]}, "(0, 0, ζ)": {"ζ = 0": [0, 0, 0, 65, 90, 96, 102, 108, 115, 119, 122, 131, 132, 138, 147, 159, 160, 167, 183, 184, 187, 189, 205, 205, 209, 218, 221, 224, 229, 237, 242, 251, 266, 274, 285, 290, 300, 302, 310, 311, 327, 360, 421, 426, 426, 433, 446, 448, 474, 481, 544, 547, 557, 558, 567, 568, 574, 576, 596, 603, 624, 625, 916, 922, 938, 946, 961, 963, 973, 1002, 1006, 1021, 1043, 1048, 1076, 1083, 1140, 1146], "ζ = 1/4*": [30, 33, 57, 71, 85, 87, 101, 108, 112, 117, 126, 130, 133, 142, 148, 159, 160, 166, 179, 182, 183, 191, 191, 205, 210, 216, 222, 226, 229, 236, 243, 257, 265, 274, 286, 290, 299, 303, 310, 313, 327, 361, 420, 426, 428, 433, 447, 449, 472, 481, 544, 547, 557, 558, 567, 569, 575, 576, 597, 602, 622, 627, 916, 922, 939, 945, 960, 964, 973, 1002, 1007, 1022, 1040, 1050, 1077, 1082, 1142, 1146], "ζ = 1/2": [58, 60, 62, 66, 78, 96, 104, 107, 113, 120, 122, 130, 132, 135, 146, 161, 163, 164, 165, 179, 182, 191, 192, 204, 212, 215, 222, 224, 229, 237, 244, 260, 266, 275, 286, 290, 298, 302, 310, 315, 328, 362, 418, 426, 428, 434, 448, 449, 470, 481, 544, 547, 557, 558, 567, 570, 575, 576, 600, 600, 622, 628, 916, 922, 939, 945, 960, 964, 974, 1001, 1008, 1023, 1038, 1051, 1079, 1080, 1145, 1146]}}, "density_of_states": {"bin_width_cm-1": 100, "percent_of_modes": [7, 22, 17, 7, 10, 11, 4, 0, 0, 11, 7, 3]}, "mean_frequency_cm-1": 446, "mean_frequency_by_element_cm-1": {"Sr": 124, "Ca": 238, "Co": 197, "P": 637, "O": 496}, "debye_temperature_of_the_mean_frequency_K": 856, "widest_gap_cm-1": 284, "branch_groups": [{"branches": 42, "range_cm-1": [0, 362], "kinetic_energy_percent": {"O": 49, "Sr": 14, "Co": 14, "Ca": 14}}, {"branches": 4, "range_cm-1": [416, 439], "kinetic_energy_percent": {"O": 95}}, {"branches": 4, "range_cm-1": [446, 481], "kinetic_energy_percent": {"O": 93}}, {"branches": 12, "range_cm-1": [539, 629], "kinetic_energy_percent": {"O": 77, "P": 22}}, {"branches": 2, "range_cm-1": [913, 925], "kinetic_energy_percent": {"O": 92}}, {"branches": 8, "range_cm-1": [938, 1031], "kinetic_energy_percent": {"O": 70, "P": 30}}, {"branches": 6, "range_cm-1": [1037, 1149], "kinetic_energy_percent": {"O": 57, "P": 43}}], "zero_point_energy_meV_per_atom": 83.0, "vibrational_free_energy_meV_per_atom": {"50 K": 83, "100 K": 81, "200 K": 72, "298 K": 56, "600 K": -25, "1000 K": -185}, "vibrational_entropy_J_per_K_mol_atoms": {"50 K": 1.3, "100 K": 4.9, "200 K": 12.3, "298 K": 18.5, "600 K": 32.3, "1000 K": 44.0}, "isochoric_heat_capacity_J_per_K_mol_atoms": {"50 K": 3.0, "100 K": 7.7, "200 K": 13.7, "298 K": 17.2, "600 K": 22.0, "1000 K": 23.7}, "isochoric_specific_heat_at_298_K_J_per_g_K": 0.593, "mean_on_site_force_constant_N_per_m": {"Sr": 98, "Ca": 159, "Co": 170, "P": 997, "O": 325}, "rms_displacement_along_one_axis_at_298_K_Å": {"Sr": 0.096, "Ca": 0.089, "Co": 0.085, "P": 0.075, "O": 0.1}, "rms_displacement_along_one_axis_at_0_K_Å": {"Sr": 0.043, "Ca": 0.048, "Co": 0.043, "P": 0.041, "O": 0.06}, "rms_displacement_by_axis_at_298_K_Å": {"Sr": {"a": 0.109, "b": 0.097, "c": 0.089}, "Ca": {"a": 0.099, "b": 0.083, "c": 0.083}, "Co": {"a": 0.091, "b": 0.085, "c": 0.085}, "P": {"a": 0.076, "b": 0.073, "c": 0.077}, "O": {"a": 0.104, "b": 0.098, "c": 0.098}}}, "ground_state": {"method": "r²SCAN+U", "program": "dft", "energy_above_hull_meV_per_atom": 18, "magnetic_order": "antiferromagnetic"}, "notes_on_the_results": {"notes": ["The zone's boundary is listed only where a wave doubles the cell. The softest mode there has 40% of its kinetic energy on Sr and 36% on O.", "The forces are those of its calculated antiferromagnetic order at 0 K."]}, "run_times": {"this_property": ["r²SCAN+U single point, 352 runs (spin-polarised): from 26 s (52 atoms, 24 k-points) to 4.3 min (104 atoms, 12 k-points) on 16 vCPUs, summing to 7.5 h.", "PBEsol+U single point, 3 runs (52 atoms, spin-polarised): from 14 s (18 k-points) to 47 s (64 k-points) on 16 vCPUs (AMD EPYC), summing to 76 s.", "PBEsol+U search for the lowest filling of the orbitals (52 atoms, 8 k-points, spin-polarised, light settings): 2.2 min on 16 vCPUs (AMD EPYC).", "PBEsol+U relaxation (52 atoms, 18 k-points, spin-polarised, 5 steps): 29 s on 16 vCPUs (AMD EPYC).", "PBEsol+U single point with band energies, 2 runs (52 atoms, 64 k-points, spin-polarised): 77 s (bands at 29 k-points) and 1.8 min (bands at 76 k-points) on 16 vCPUs (AMD EPYC).", "PBEsol+U DFPT permittivity and Born charges with their ground state (52 atoms, 36 k-points, spin-polarised): 47 min on 16 vCPUs (AMD EPYC).", "phonopy, phonon spectrum and thermal properties from given force constants (26 atoms): 41 s on 4 vCPUs (Intel Xeon).", "phonopy, phonon density of states from given force constants (26 atoms): 15 s on 4 vCPUs (Intel Xeon).", "phonopy, phonon dispersion from given force constants (26 atoms): 2 s on 4 vCPUs (Intel Xeon).", "Together these used 135 vCPU-hours."]}}